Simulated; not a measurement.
{"formula": "BaSrSb", "space_group": "F-43m", "property": "orbital make-up of the electronic states", "method": {"name": "r²SCAN+rVV10, with Löwdin's projections of the states", "program": "our DFT code", "known_error": "In our tests on 61 crystals, our DFT code and VASP agreed within 0.05 eV on a centre and 1 point on a share nine times in ten, but another choice of orbitals often changes a share by 10 to 60% of itself, and typically moves a centre by 0.1 eV, or by 0.3 for an early metal's d and 0.7 for a metal's p."}, "notes": ["Our DFT code projects the states on free atoms' orbitals, made orthogonal by Löwdin's method, and our own script averages over energy, so counts and shares are approximate.", "A shell's centre is the mean energy of the middle 80% of its filled states, over all its element's atoms, and its marks are the means around their 10% and 90% points. Its count includes its share of the bonds, so a formally empty shell has one too.", "Energies are from the Fermi level, and states are counted down to −17 eV. A shell may have gaps between its marks, so its centre is a mean and needn't be a level. Weight in a distant band can pull a mark far out, and the centre too.", "Densities of states are of both spins, and are converged to about 5%, except beside narrow peaks and in dips. Those at the Fermi level are averaged over about 0.1 eV, so beside a steep edge they take in its tail.", "The rest of the states lies in shells that aren't named, such as most elements' outer s, or in no orbital, as between the atoms. Most metals' empty p shells aren't projected on, so their neighbours' counts and shares take in part of that weight.", "The empty d shells of Ba and Sr are projected on for the shares, and not for the counts.", "The d shells of Ba and Sr are wide enough to take in part of the neighbours' states, so their weight at the Fermi level can be too high.", "These states are calculated without spin–orbit coupling, which would split Ba 5p and Sb 5p."], "caution": "The crystal's structure or ground state is in some doubt; see the notes after the results.", "values": {"filled_shells": {"Ba 5p": {"electrons_per_atom": 6.0, "centre_eV": -14.66, "lower_mark_eV": -14.7, "upper_mark_eV": -14.6}, "Sb 5s": {"electrons_per_atom": 1.8, "centre_eV": -9.36, "lower_mark_eV": -9.6, "upper_mark_eV": -9.3}, "Sb 5p": {"electrons_per_atom": 4.9, "centre_eV": -2.6, "lower_mark_eV": -3.2, "upper_mark_eV": -2.2}}, "states_at_the_fermi_level_per_eV_per_atom": 0.52, "mean_states_per_eV_per_atom_in_ranges_from_the_fermi_level": {"−1.5 to 0 eV": 0.22, "−0.3 to 0 eV": 0.55, "0 to 0.3 eV": 0.56, "0 to 1.5 eV": 1.11}, "shares_at_the_fermi_level_percent": {"Ba 5d": 44, "Sr 4d": 38, "Sb 5p": 4, "Sb 5s": 2, "the rest": 12}, "states_at_the_fermi_level_per_eV_per_atom_of_its_element": {"Ba 5d": 0.69, "Sr 4d": 0.58, "Sb 5s": 0.03, "Sb 5p": 0.068}}, "structure": {"cell": {"a": 8.006}, "sites": [["Ba", "4a", 0, 0, 0], ["Sr", "4b", 0.5, 0.5, 0.5], ["Sb", "4c", 0.25, 0.25, 0.25]], "relaxed_in": "r²SCAN+rVV10", "starting_structure": "a calculated one from the Open Quantum Materials Database"}, "ground_state": {"method": "r²SCAN+rVV10", "program": "our DFT code", "energy_above_hull_meV_per_atom": 98, "magnetic_order": "none"}, "notes_on_the_results": {"notes": ["Within 1.5 eV of the Fermi level the density of states, per eV and atom and averaged over about 0.1 eV, is highest (2.55) at +1.25 eV. It stays above half of that from +1.02 to +1.43 eV. Unaveraged, it is under 0.002, as in a gap or a very light band, from about −2.03 to −0.63 eV.", "The remaining notes are on the crystal's structure and ground state.", "The crystal lies 98 meV per atom above another structure of this formula, one from our own calculations in space group I4/mmm."]}, "run_times": {"this_property": ["Our DFT code, r²SCAN+rVV10 single point with density of states, 2 runs (3 atoms, 8×8×8 k-mesh, 14×14×14 k-mesh for the density of states): 34 to 39 s each on 4 vCPUs (Intel Xeon).", "Of these, the runs added for the analysis of the shells (methods run: r²SCAN+rVV10) used 2.3 vCPU-minutes.", "Of these, the runs added for the analysis of the Fermi level (methods run: r²SCAN+rVV10) used 2.6 vCPU-minutes.", "A calculation may also rest on runs that weren't added for it."]}}